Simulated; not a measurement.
{"molecule": "Hguan", "what": "The cross section and rate for the ionisation of N,N'-diisopropyl-N'',N''-dimethylguanidine by electrons, with its polarisability, in the gas", "formula": "C9H21N3", "smiles": "CC(C)N=C(NC(C)C)N(C)C", "about": "Each species is calculated as one molecule in vacuum, in its lowest form found. Molecules are chosen to fill series, and some have never been made.", "method": {"structure": "The lowest form found of the neutral, a singlet, from starts that the learned potential OrbMol-v2 proposed. It was relaxed in ωB97X-D3(BJ), in PySCF.", "cross_section": "The binary-encounter-Bethe (BEB) model of Kim and Rudd (Phys. Rev. A 50, 3954), a formula with no fitted constant, on the binding and kinetic energies of Hartree–Fock orbitals from PySCF 2.15.1. Those are in def2-TZVP. The level with the largest share (98%) of the orbital that ωB97X-D3(BJ)'s ion lacks is moved to ωB97M-V's vertical ionisation energy, as is any that lies above that, and the others keep Hartree–Fock's energies, which are often too deep. The rates depend strongly on those levels, so they're rougher than the peak. It's the total over all the ions that a collision gives, but leaves out excitation followed by autoionisation. Orbitals of like energies are listed together.", "on_G₀W₀'s_levels": "The same sum, on ωB97X-D3(BJ)'s orbitals in that basis, with their binding energies from PySCF's G₀W₀ (density-fitted, by analytic continuation), and with no level moved. Each estimates a band of the photoelectron spectrum, without spin–orbit coupling, though beyond about 20 eV a real band often breaks up into satellites. Levels that DFT puts deeper than 40 eV only keep DFT's energies, and are marked so. A level's make-up is Löwdin's, in the free atoms' orbitals.", "dipole_and_polarisability": "ωB97M-V without its VV10 term, in PySCF, with all electrons in x2c-TZVPPall and diffuse functions. The polarisability is the electronic part alone, from the dipole in small static fields."}, "checks_against_measurements": ["On 13 measured peak cross sections of main-group molecules (etchants, CO2 and halides of Si, Ga, Ge and Sn), BEB on Hartree–Fock's levels is off by a mean of 1.54 Å² (20.6%), and it misses the limits that were set beforehand (20% in values, 50% in their differences, and 85% of those with the right sign). Its mean signed error is -9.8%, and its largest is 3.71 Å². Its differences between related molecules are 38% off, and 10 of the 11 that are clearly not zero have the right sign. On those 13, BEB on G₀W₀'s levels is off by 22.7%, and misses the limits too. On 7 more (alcohols, oxides of nitrogen and C2H2), which are too few to judge, the two are off by 12.5% and 20.6%, or 16.1% and 19.5% with a rough value for SiMe4.", "The rates, and the cross sections away from the peak, aren't checked.", "On 240 measured photoelectron bands up to 20 eV, of 50 small closed-shell molecules with no metal (matched in order), G₀W₀ is off by a mean of 0.24 eV (1.6%) and at most 1.0 eV, which passes the limit of 3% that was set beforehand. On 58 measured first bands of closed shells, many with heavy atoms, G₀W₀ is off by a mean of 0.15 eV (1.3%) and at most 0.5 eV, which passes the limit of 3% that was set beforehand. Radicals' aren't checked.", "On 16 measured polarisabilities (of hydrides, halides, three metallocenes and OsO4), ωB97M-V is off by a mean of 0.31 Å³ (3.6%), which passes the limit of 6% that was set beforehand, as do its trends. Its mean signed error is -2.2%, and its largest is 0.93 Å³. Its differences between related molecules are 11% off, and 23 of the 23 that are clearly not zero have the right sign."], "vertical_ionisation_energy_eV": {"ωB97M-V": 7.96, "PBE0-D3(BJ)": 7.73, "r²SCAN-D4": 7.58, "B2GP-PLYP-D3(BJ)": 7.99}, "Hartree–Fock_orbitals_[binding_eV,kinetic_eV,electrons]": [[9.1, 44.6, 2, "moved to the ionisation energy"], [10.1, 46.1, 2], [10.4, 46.9, 2], [12.2, 36.1, 2], [13.0, 33.0, 4], [13.3, 33.4, 2], [13.7, 34.1, 4], [14.0, 32.1, 2], [14.3, 27.6, 2], [14.5, 32.7, 4], [14.7, 28.3, 4], [15.4, 30.7, 4], [16.2, 30.2, 4], [16.8, 30.0, 4], [17.4, 29.3, 2], [18.4, 33.9, 4], [20.2, 38.5, 2], [21.5, 39.0, 2], [22.1, 37.0, 2], [24.5, 40.2, 2], [25.0, 34.9, 2], [25.7, 36.4, 4], [27.7, 40.7, 2], [28.4, 38.6, 2], [31.9, 48.7, 2], [32.7, 48.3, 2], [35.4, 47.5, 2], [305.9, 435.9, 18], [422.9, 601.8, 6]], "BEB_cross_section_Å²": {"8 eV": 0.00713, "10 eV": 0.379, "12 eV": 1.07, "15 eV": 3.0, "20 eV": 8.95, "30 eV": 18.4, "50 eV": 26.8, "70 eV": 28.8, "100 eV": 28.4, "200 eV": 22.8, "500 eV": 13.5, "1000 eV": 8.17}, "its_peak": {"eV": 78, "Å²": 29.0}, "BEB_rate_coefficient_for_Maxwellian_electrons_m³_per_s": {"kT = 2 eV": {"value": 6.7e-16, "with_the_methods'_highest_and_lowest_ionisation_energies": [6.6e-16, 7.8e-16]}, "kT = 3 eV": {"value": 5e-15, "with_the_methods'_highest_and_lowest_ionisation_energies": [5e-15, 5.4e-15]}, "kT = 5 eV": {"value": 3.3e-14, "with_the_methods'_highest_and_lowest_ionisation_energies": [3.3e-14, 3.4e-14]}, "kT = 10 eV": {"value": 1.8e-13, "with_the_methods'_highest_and_lowest_ionisation_energies": [1.8e-13, 1.9e-13]}}, "on_G₀W₀'s_levels": {"G₀W₀_levels_[binding_eV,kinetic_eV,electrons,make-up]": [[8.2, 46.6, 2, "76% N 2p"], [8.8, 48.0, 2, "79% N 2p"], [9.1, 48.3, 2, "66% N 2p"], [11.3, 36.7, 2, "55% C 2p, 27% H 1s"], [12.2, 33.6, 4, "60% C 2p, 33% H 1s"], [12.5, 33.9, 2, "67% C 2p, 25% H 1s"], [12.7, 37.0, 2, "48% C 2p, 30% H 1s"], [12.8, 32.8, 2, "52% C 2p, 29% H 1s"], [13.2, 32.6, 2, "54% C 2p, 35% H 1s"], [13.5, 28.1, 2, "59% C 2p, 37% H 1s"], [13.6, 34.0, 4, "52% C 2p, 30% H 1s"], [13.9, 28.9, 4, "57% C 2p, 36% H 1s"], [14.3, 31.5, 4, "61% C 2p, 24% H 1s"], [15.0, 30.7, 4, "59% C 2p, 24% H 1s"], [15.5, 30.6, 4, "55% C 2p, 24% H 1s"], [15.9, 29.9, 2, "50% C 2p, 27% N 2p"], [16.7, 33.9, 4, "50% C 2p, 22% N 2p"], [18.2, 39.0, 2, "33% N 2p, 30% C 2p"], [19.2, 40.3, 2, "28% H 1s, 27% C 2s"], [19.8, 37.7, 2, "27% C 2s, 27% H 1s"], [21.7, 41.2, 2, "31% C 2s, 23% H 1s"], [22.1, 35.8, 2, "48% C 2s, 33% H 1s"], [22.7, 37.5, 4, "46% C 2s, 31% H 1s"], [24.0, 42.0, 2, "42% C 2s, 20% H 1s"], [24.7, 39.8, 2, "54% C 2s, 20% H 1s"], [27.0, 48.9, 2, "36% N 2s, 27% C 2s"], [27.9, 48.9, 2, "43% N 2s, 22% C 2p"], [29.9, 48.0, 2, "44% N 2s, 32% C 2s"], [279.9, 435.5, 18, "99% C 1s", "DFT's"], [391.8, 601.3, 6, "100% N 1s", "DFT's"]], "BEB_cross_section_Å²": {"10 eV": 0.555, "12 eV": 1.48, "15 eV": 4.45, "20 eV": 11.6, "30 eV": 22.3, "50 eV": 31.1, "70 eV": 33.0, "100 eV": 32.1, "200 eV": 25.5, "500 eV": 14.9, "1000 eV": 9.03}, "its_peak": {"eV": 74, "Å²": 33.1}, "BEB_rate_coefficient_for_Maxwellian_electrons_m³_per_s": {"kT = 2 eV": 9.1e-16, "kT = 3 eV": 6.8e-15, "kT = 5 eV": 4.3e-14, "kT = 10 eV": 2.2e-13}, "agreement": "Its first level, at 8.24 eV, is 4% above ωB97M-V's vertical ionisation energy. Its peak is 14% above that on Hartree–Fock's levels, and its rate at kT = 3 eV is 35% above theirs."}, "in_ωB97M-V": {"dipole_moment_D": 2.21, "mean_polarisability_Å³": 21.0}, "atoms_in_ωB97X-D3(BJ)_Å": "C 0.000 0.000 0.000; C -0.863 0.422 1.194; C -0.009 0.642 2.442; N -1.568 1.659 0.892; C -2.725 1.635 0.354; N -3.389 0.508 -0.148; C -4.761 0.221 0.301; C -4.836 0.014 1.815; C -5.276 -0.989 -0.473; N -3.461 2.818 0.230; C -4.039 3.122 -1.073; C -2.896 3.984 0.885; H 0.710 0.805 -0.246; H 0.572 -0.915 0.224; H -0.614 -0.185 -0.896; H -1.573 -0.401 1.422; H 0.538 -0.274 2.717; H -0.640 0.942 3.293; H 0.720 1.448 2.262; H -2.807 -0.316 -0.097; H -5.380 1.093 0.040; H -5.877 -0.144 2.141; H -4.246 -0.867 2.116; H -4.440 0.893 2.346; H -5.242 -0.805 -1.558; H -4.662 -1.880 -0.258; H -6.313 -1.222 -0.189; H -4.909 3.787 -0.951; H -3.306 3.629 -1.731; H -4.363 2.203 -1.575; H -2.606 3.732 1.912; H -3.660 4.777 0.904; H -1.997 4.362 0.365", "run_times": ["ωB97X-D3(BJ) relaxations of a neutral species, with its vibrations, and its single points in four functionals and with spin–orbit coupling, and its ions at that structure, its Hartree–Fock orbitals and its dipole in small fields, in PySCF (33 atoms): 1,476 s on 16 vCPUs (Intel Xeon).", "ωB97X-D3(BJ) single points of a neutral and its cation, with the neutral's Hartree–Fock orbitals and G0W0 levels, in PySCF (33 atoms): 409 s on 16 vCPUs (AMD EPYC)."]}